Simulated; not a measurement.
{"material": "amorphous Sb₂₅Ge₁₉Se₅₆", "family": "infrared chalcogenide glasses", "design": {"base": "Se", "second": "Sb", "second_percent": 25, "third": "Ge", "third_percent": 19, "fourth": null, "fourth_percent": 0}, "nominal_atomic_percent": {"Ge": 19.0, "Sb": 25.0, "Se": 56.0}, "method": "One cell of this glass, which learned potentials quenched from the melt and DFT then relaxed. One cell's values scatter about the glass's. The melts were cooled under a load, which was chosen to bring six trial glasses near their measured densities. So fast a quench leaves more disorder than a real glass has, and the composition may really crystallise or unmix. VASP then calculated the cells in r²SCAN+rVV10 at one k-point, without spin. A cell counts as relaxed if no force is over 0.15 eV/Å. A learned potential proposes how the ions follow a strain or a field, and directions in which it slides are pinned. That can leave one cell's modulus a fifth too high. The moduli are Voigt's averages, an upper bound. Neighbours are counted within 0.4 Å of the sum of their covalent radii but not across four-membered rings, and their means are over the atoms. The mean bond length averages each kind of bond's median. The formation energy is from the elements' crystals and molecules, whose runs had their own cutoff and k-meshes, with no correction. The electrons' responses are plain r²SCAN's. The spectrum is of independent electrons on a finer mesh, with the empty bands raised by HSE06's shift. Tauc's line is fitted where α is 100,000 to 400,000 per cm. The index is at 1550 nm, from that spectrum alone. The index leaves out the defects' absorption, below the Tauc gap or under 0.25 eV in r²SCAN. A nearly gapless cell's index can be a fifth from the others'.", "check_against_measurements": {"summary": "Against measurements on chalcogenide films and glasses, this method's mean error, and its root-mean-square error in a change, were: density 3% low and 4% (32 cases, and 1 with no value); Young's modulus 14% low and 20% (32 cases); index 7% high and 11% (18 cases); dielectric constant κ 4% high and 24% (8 cases, and 2 with no value); Tauc gap 22% low and 29% (27 cases). Over amorphous materials of all sorts, they were 1% high and 2% for 50 bond lengths, and 1% high and 13% for 53 coordination numbers. Between like materials the Tauc gap did no better than predicting no change. There were too few cases to judge dielectric constant κ. No formation energy or thermal conductivity was compared.", "properties": {"density": {"bar": "met", "least_change_taken_as_resolved": "10%"}, "Young's modulus": {"bar": "missed, with an error in a change of 20%, against a bar of 13% and 44% for predicting no change", "least_change_taken_as_resolved": "22%"}, "refractive index": {"bar": "missed, with an error in a change of 11%, against a bar of 3.5% and 22% for predicting no change", "least_change_taken_as_resolved": "13%"}, "mean bond length": {"bar": "missed, with an error in a change of 2.7% among films, against a bar of 2% and 22% for predicting no change", "least_change_taken_as_resolved": "4%"}, "mean coordination number": {"bar": "missed, with an error in a change of 13% (15% among films), against a bar of 10% and 69% for predicting no change", "least_change_taken_as_resolved": "17%"}}, "failed": {"Tauc gap, between like materials": "an error in a change of 29%, against a bar of 9% and 24% for predicting no change"}}, "atoms_in_the_cell": {"Ge": 19, "Sb": 26, "Se": 57}, "density_g_per_cm3": 4.84, "youngs_modulus_gpa": 19.685, "mean_coordination": 2.627, "mean_bond_length_angstrom": 2.542, "formation_energy_ev_per_atom": -0.169, "static_dielectric_constant": 16.038, "refractive_index": 3.036, "tauc_gap_ev": 1.418, "bulk_modulus_gpa": 14.863, "shear_modulus_gpa": 7.694, "electronic_dielectric_constant": 8.646, "hse06_gap_between_levels_at_gamma_ev": 1.549, "failures": [], "structure_from_the_learned_potential": {"cubic_cell_side_angstrom": 14.466, "positions_angstrom": {"Ge": [[10.919, 3.08, 14.409], [9.45, 9.921, 1.33], [0.79, 11.793, 9.681], [2.092, 1.683, 13.209], [12.59, 8.192, 0.341], [4.677, 6.821, 0.928], [4.038, 14.014, 14.323], [10.918, 3.177, 3.914], [4.977, 11.526, 5.923], [1.709, 2.593, 5.026], [3.719, 7.63, 6.923], [4.205, 9.221, 3.733], [13.452, 5.13, 5.715], [9.81, 1.703, 11.227], [1.266, 8.282, 1.997], [6.177, 5.253, 8.805], [3.398, 7.059, 10.48], [11.903, 9.863, 10.365], [2.049, 13.803, 6.488]], "Sb": [[0.985, 10.71, 13.628], [6.098, 6.613, 13.111], [11.885, 9.467, 3.86], [8.652, 7.91, 9.496], [2.19, 2.441, 8.847], [3.373, 10.897, 9.489], [9.162, 1.264, 0.888], [0.346, 2.187, 11.211], [5.81, 11.875, 1.767], [7.481, 13.238, 12.888], [8.344, 2.837, 3.184], [4.779, 3.144, 10.034], [7.13, 5.597, 6.315], [8.225, 12.283, 9.72], [14.053, 6.434, 8.832], [13.087, 10.638, 6.915], [4.925, 2.218, 4.259], [8.935, 10.968, 6.399], [10.674, 6.713, 13.603], [13.199, 12.47, 13.294], [6.745, 1.298, 9.027], [10.417, 3.508, 7.665], [0.231, 4.708, 14.437], [7.662, 5.389, 1.968], [7.842, 14.202, 4.748], [12.875, 1.66, 2.843]], "Se": [[2.89, 14.413, 8.755], [14.347, 12.8, 7.661], [5.578, 0.256, 5.907], [2.42, 9.697, 7.414], [4.687, 11.811, 13.787], [8.755, 8.37, 14.136], [13.23, 2.313, 0.287], [14.199, 13.4, 11.102], [2.416, 7.256, 0.178], [4.38, 1.196, 12.652], [5.099, 5.175, 2.6], [11.283, 5.394, 4.79], [10.754, 1.346, 9.099], [11.118, 3.504, 12.09], [11.23, 1.817, 5.862], [14.177, 9.594, 9.765], [2.704, 1.257, 3.369], [13.603, 4.023, 7.845], [2.151, 5.828, 8.857], [2.392, 3.435, 0.352], [6.053, 13.552, 10.463], [2.396, 7.726, 4.011], [7.139, 11.662, 4.471], [7.569, 2.382, 11.282], [3.882, 5.506, 12.174], [0.381, 4.284, 3.962], [8.53, 12.096, 1.003], [0.354, 1.18, 6.285], [7.769, 10.879, 11.863], [5.601, 8.953, 5.624], [11.92, 11.863, 4.855], [11.092, 11.265, 8.567], [11.004, 14.427, 2.195], [8.123, 5.484, 10.248], [9.176, 13.534, 6.873], [7.033, 10.605, 8.152], [11.881, 10.407, 1.289], [3.537, 11.486, 3.794], [14.196, 8.452, 13.128], [9.362, 8.896, 3.485], [0.25, 4.739, 11.854], [0.845, 10.612, 1.772], [7.919, 3.142, 6.848], [11.337, 10.789, 12.465], [10.887, 5.135, 1.19], [11.184, 7.593, 10.198], [5.526, 0.054, 1.685], [1.678, 14.18, 0.134], [2.944, 9.158, 11.445], [14.093, 7.318, 6.366], [9.026, 7.247, 6.99], [13.632, 7.17, 2.281], [5.628, 8.843, 1.862], [10.006, 14.0, 12.172], [7.379, 4.533, 13.982], [5.274, 7.583, 9.068], [3.613, 3.563, 6.106]]}}, "structure_relaxed_by_dft": {"cubic_cell_side_angstrom": 14.587, "positions_angstrom": {"Ge": [[10.84, 3.23, 14.474], [9.677, 10.091, 2.139], [0.727, 11.889, 9.897], [1.358, 0.996, 13.133], [12.762, 8.313, 0.328], [4.887, 7.034, 0.939], [3.767, 14.428, 0.178], [11.038, 3.136, 4.036], [5.232, 11.725, 6.025], [1.773, 2.439, 5.111], [3.819, 8.009, 7.089], [4.245, 9.487, 3.732], [13.723, 5.049, 5.722], [9.411, 1.939, 11.405], [1.471, 8.258, 1.84], [6.271, 5.516, 8.58], [3.692, 7.239, 10.53], [12.139, 9.771, 10.46], [1.806, 13.709, 6.399]], "Sb": [[0.928, 10.838, 13.603], [6.407, 7.012, 13.281], [12.792, 9.534, 3.763], [9.036, 7.98, 9.581], [1.856, 2.087, 9.129], [3.401, 11.228, 9.89], [9.035, 1.419, 0.841], [14.284, 1.844, 11.194], [6.095, 12.321, 1.763], [7.318, 13.52, 13.018], [8.464, 2.94, 3.229], [3.88, 2.484, 11.137], [7.495, 6.235, 6.213], [8.338, 12.672, 9.675], [14.451, 6.415, 8.827], [13.242, 10.682, 7.011], [5.063, 2.084, 4.35], [9.179, 11.001, 6.34], [10.63, 7.004, 13.895], [13.081, 12.393, 13.45], [6.184, 1.836, 9.439], [10.286, 3.669, 7.737], [0.237, 4.356, 14.403], [7.895, 5.603, 2.134], [8.041, 14.328, 4.716], [12.835, 1.503, 2.798]], "Se": [[2.846, 14.324, 8.58], [14.379, 12.874, 7.842], [5.876, 0.281, 6.072], [2.638, 10.155, 7.666], [4.627, 12.215, 14.171], [8.915, 8.632, 0.242], [13.089, 2.245, 0.237], [13.828, 13.324, 11.123], [2.642, 7.132, 0.101], [3.379, 0.091, 12.125], [5.289, 5.261, 2.46], [11.573, 5.36, 4.788], [9.916, 1.474, 9.149], [10.911, 3.662, 12.134], [11.223, 1.862, 6.054], [14.436, 9.618, 9.911], [2.823, 1.127, 3.449], [13.86, 4.027, 7.878], [2.425, 5.806, 9.06], [2.25, 2.786, 14.511], [6.035, 13.876, 9.955], [2.471, 7.919, 3.969], [7.391, 11.736, 4.449], [7.154, 2.564, 11.762], [4.469, 5.653, 12.098], [0.431, 4.084, 3.962], [8.42, 12.381, 0.528], [0.24, 1.083, 6.249], [7.503, 11.283, 11.729], [5.665, 9.139, 5.638], [12.241, 11.878, 4.923], [11.249, 11.135, 8.682], [10.876, 14.554, 2.029], [8.204, 5.606, 10.124], [9.525, 13.542, 6.796], [7.369, 10.734, 8.199], [12.143, 10.488, 1.349], [3.629, 11.724, 4.002], [14.392, 8.463, 13.228], [10.509, 8.368, 3.759], [14.58, 4.408, 11.846], [1.213, 10.608, 1.605], [8.013, 3.668, 6.527], [11.296, 10.689, 12.452], [11.105, 5.235, 1.197], [11.507, 7.484, 10.344], [6.162, 0.334, 2.124], [1.119, 13.861, 0.176], [3.08, 9.232, 11.647], [14.451, 7.229, 6.322], [9.565, 7.51, 7.069], [13.947, 7.129, 2.097], [5.625, 9.132, 1.835], [9.853, 14.393, 12.338], [7.729, 4.961, 14.151], [5.446, 7.96, 9.059], [3.579, 3.358, 6.298]]}}, "run_times": ["melt and quench on a learned NEP in LAMMPS, and an anneal on PET-MAD-S 1.6, 6 runs (98 to 102 atoms): 1,526 to 1,985 s each on 4 vCPUs (AMD EPYC).", "r²SCAN+rVV10 relaxation in VASP, 6 runs (98 to 102 atoms): 960 to 4,213 s each on 16 vCPUs (AMD EPYC).", "r²SCAN response to a field in VASP, 4 runs (98 to 102 atoms): 1,042 to 2,010 s each on 16 vCPUs (AMD EPYC, Intel Xeon).", "r²SCAN+rVV10 force constants in VASP, 4 runs (98 to 102 atoms): 493 to 712 s each on 16 vCPUs (AMD EPYC).", "r²SCAN+rVV10 elastic constants in VASP, 6 runs (98 to 102 atoms): 672 to 1,498 s each on 16 vCPUs (AMD EPYC).", "HSE06 levels in VASP, 4 runs (98 to 102 atoms): 156 to 237 s each on 16 vCPUs (AMD EPYC, Intel Xeon).", "r²SCAN optical spectrum in VASP, 4 runs (98 to 102 atoms): 512 to 948 s each on 16 vCPUs (AMD EPYC)."]}